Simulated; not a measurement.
{"material": "amorphous As₄₉Se₅₁", "family": "infrared chalcogenide glasses", "design": {"base": "Se", "second": "As", "second_percent": 49, "third": null, "third_percent": 0, "fourth": null, "fourth_percent": 0}, "nominal_atomic_percent": {"As": 49.0, "Se": 51.0}, "method": "One cell of this glass, which learned potentials quenched from the melt and DFT then relaxed. One cell's values scatter about the glass's. The melts were cooled under a load, which was chosen to bring six trial glasses near their measured densities. So fast a quench leaves more disorder than a real glass has, and the composition may really crystallise or unmix. VASP then calculated the cells in r²SCAN+rVV10 at one k-point, without spin. A cell counts as relaxed if no force is over 0.15 eV/Å. A learned potential proposes how the ions follow a strain or a field, and directions in which it slides are pinned. That can leave one cell's modulus a fifth too high. The moduli are Voigt's averages, an upper bound. Neighbours are counted within 0.4 Å of the sum of their covalent radii but not across four-membered rings, and their means are over the atoms. The mean bond length averages each kind of bond's median. The formation energy is from the elements' crystals and molecules, whose runs had their own cutoff and k-meshes, with no correction. The electrons' responses are plain r²SCAN's. The spectrum is of independent electrons on a finer mesh, with the empty bands raised by HSE06's shift. Tauc's line is fitted where α is 100,000 to 400,000 per cm. The index is at 1550 nm, from that spectrum alone. The index leaves out the defects' absorption, below the Tauc gap or under 0.25 eV in r²SCAN. A nearly gapless cell's index can be a fifth from the others'.", "check_against_measurements": {"summary": "Against measurements on chalcogenide films and glasses, this method's mean error, and its root-mean-square error in a change, were: density 3% low and 4% (32 cases, and 1 with no value); Young's modulus 14% low and 20% (32 cases); index 7% high and 11% (18 cases); dielectric constant κ 4% high and 24% (8 cases, and 2 with no value); Tauc gap 22% low and 29% (27 cases). Over amorphous materials of all sorts, they were 1% high and 2% for 50 bond lengths, and 1% high and 13% for 53 coordination numbers. Between like materials the Tauc gap did no better than predicting no change. There were too few cases to judge dielectric constant κ. No formation energy or thermal conductivity was compared.", "properties": {"density": {"bar": "met", "least_change_taken_as_resolved": "10%"}, "Young's modulus": {"bar": "missed, with an error in a change of 20%, against a bar of 13% and 44% for predicting no change", "least_change_taken_as_resolved": "22%"}, "refractive index": {"bar": "missed, with an error in a change of 11%, against a bar of 3.5% and 22% for predicting no change", "least_change_taken_as_resolved": "13%"}, "mean bond length": {"bar": "missed, with an error in a change of 2.7% among films, against a bar of 2% and 22% for predicting no change", "least_change_taken_as_resolved": "4%"}, "mean coordination number": {"bar": "missed, with an error in a change of 13% (15% among films), against a bar of 10% and 69% for predicting no change", "least_change_taken_as_resolved": "17%"}}, "failed": {"Tauc gap, between like materials": "an error in a change of 29%, against a bar of 9% and 24% for predicting no change"}}, "atoms_in_the_cell": {"As": 48, "Se": 50}, "density_g_per_cm3": 4.415, "youngs_modulus_gpa": 18.387, "mean_coordination": 2.49, "mean_bond_length_angstrom": 2.443, "formation_energy_ev_per_atom": -0.006, "static_dielectric_constant": 12.438, "refractive_index": 2.999, "tauc_gap_ev": 1.319, "bulk_modulus_gpa": 15.957, "shear_modulus_gpa": 7.029, "electronic_dielectric_constant": 8.492, "hse06_gap_between_levels_at_gamma_ev": 1.638, "failures": [], "structure_from_the_learned_potential": {"cubic_cell_side_angstrom": 14.201, "positions_angstrom": {"As": [[6.912, 8.284, 9.856], [11.877, 2.706, 9.667], [9.656, 9.917, 8.084], [3.379, 2.966, 1.361], [2.596, 4.422, 7.027], [6.525, 5.333, 11.65], [6.826, 12.163, 14.151], [13.994, 1.879, 3.711], [9.13, 2.572, 12.174], [12.079, 5.175, 3.096], [14.163, 10.48, 6.19], [10.813, 13.014, 11.427], [8.66, 10.526, 13.559], [4.231, 6.469, 1.007], [11.761, 5.944, 9.423], [9.989, 13.873, 0.309], [1.79, 7.918, 13.859], [2.266, 9.648, 6.62], [6.73, 11.144, 2.208], [4.573, 12.885, 7.148], [3.507, 3.296, 12.031], [5.6, 11.372, 10.726], [9.683, 0.66, 8.143], [11.339, 8.772, 3.223], [5.699, 8.856, 2.244], [5.967, 0.466, 8.191], [4.997, 0.446, 10.485], [5.177, 10.624, 13.061], [3.788, 6.603, 6.7], [0.227, 1.64, 12.344], [9.091, 11.195, 11.204], [12.908, 11.826, 0.728], [13.949, 11.918, 9.473], [8.884, 6.237, 11.721], [0.294, 7.072, 12.04], [5.349, 12.701, 3.59], [10.019, 2.344, 5.484], [8.146, 4.699, 3.561], [3.362, 11.19, 3.792], [1.467, 12.71, 3.117], [3.114, 1.936, 9.927], [4.704, 1.957, 4.973], [9.204, 11.118, 2.623], [9.577, 8.363, 4.973], [11.465, 8.412, 13.811], [12.281, 0.641, 0.838], [13.564, 9.435, 9.266], [4.973, 6.271, 4.55]], "Se": [[9.397, 5.455, 9.515], [14.093, 10.981, 3.869], [11.725, 1.908, 2.796], [13.316, 9.43, 0.725], [7.85, 13.331, 8.794], [6.376, 12.161, 5.679], [5.745, 8.612, 4.619], [3.926, 7.205, 12.904], [11.623, 12.556, 9.189], [4.718, 9.293, 9.928], [3.581, 12.674, 10.619], [13.879, 9.377, 11.671], [12.306, 2.33, 13.338], [10.112, 7.604, 1.505], [1.107, 12.132, 0.779], [5.466, 4.492, 0.88], [0.395, 12.58, 7.259], [4.319, 3.365, 8.35], [3.238, 0.145, 5.794], [3.557, 9.899, 1.791], [10.184, 5.392, 4.726], [1.705, 9.045, 8.89], [12.758, 6.393, 13.626], [10.286, 14.174, 5.91], [9.316, 4.591, 13.427], [4.782, 1.427, 2.6], [12.32, 4.463, 11.247], [9.443, 13.504, 2.633], [8.589, 2.669, 7.414], [12.919, 12.527, 12.581], [6.987, 3.036, 11.072], [11.052, 8.317, 6.888], [1.847, 6.059, 1.22], [12.415, 4.227, 7.847], [13.795, 4.218, 4.467], [6.84, 5.153, 5.566], [13.082, 7.247, 3.775], [7.441, 9.008, 7.642], [6.876, 8.899, 13.179], [13.849, 1.367, 9.998], [9.351, 10.898, 4.974], [1.204, 3.858, 12.344], [5.963, 6.104, 9.422], [8.296, 2.312, 3.761], [0.951, 1.696, 1.689], [8.355, 1.409, 14.16], [2.871, 3.476, 4.768], [10.23, 9.244, 10.361], [3.726, 1.502, 13.65], [1.956, 7.534, 5.478]]}}, "structure_relaxed_by_dft": {"cubic_cell_side_angstrom": 14.157, "positions_angstrom": {"As": [[6.867, 8.289, 9.753], [12.268, 2.921, 8.85], [9.616, 10.008, 8.119], [3.415, 2.94, 1.273], [2.624, 4.306, 6.98], [6.445, 5.25, 11.5], [6.81, 12.046, 14.135], [13.884, 1.765, 3.791], [9.057, 2.479, 12.088], [12.006, 5.101, 3.289], [14.076, 10.343, 6.171], [10.693, 13.001, 11.589], [8.534, 10.317, 13.568], [4.266, 6.413, 0.855], [11.766, 6.163, 9.773], [9.919, 13.886, 0.361], [1.783, 7.851, 13.716], [2.265, 9.633, 6.601], [6.735, 11.104, 2.285], [4.727, 12.802, 7.197], [3.426, 3.32, 11.902], [5.588, 11.381, 10.737], [9.854, 0.891, 8.402], [11.302, 8.671, 3.22], [5.637, 8.828, 2.296], [6.091, 0.547, 8.104], [5.132, 0.528, 10.422], [5.063, 10.59, 13.059], [3.745, 6.539, 6.693], [0.245, 1.609, 12.178], [8.948, 11.2, 11.278], [12.787, 11.67, 0.735], [13.822, 11.884, 9.433], [8.701, 6.331, 11.693], [0.234, 6.978, 11.92], [5.404, 12.726, 3.63], [10.088, 2.385, 5.477], [8.089, 4.622, 3.674], [3.371, 11.236, 3.818], [1.342, 12.616, 3.179], [3.187, 1.934, 9.816], [4.687, 1.814, 4.858], [9.235, 11.123, 2.62], [9.535, 8.412, 5.013], [11.362, 8.211, 13.782], [12.281, 0.574, 0.88], [13.492, 9.396, 9.219], [4.98, 6.229, 4.569]], "Se": [[9.354, 5.921, 9.421], [14.082, 10.705, 3.83], [11.664, 1.902, 2.78], [13.239, 9.273, 0.709], [7.99, 13.461, 8.859], [6.478, 12.087, 5.675], [5.661, 8.584, 4.681], [3.875, 7.087, 12.684], [11.464, 12.566, 9.32], [4.695, 9.343, 9.858], [3.624, 12.743, 10.509], [13.788, 9.293, 11.619], [12.257, 2.13, 13.205], [10.087, 7.387, 1.565], [1.03, 12.006, 0.84], [5.432, 4.346, 0.883], [0.13, 12.519, 7.147], [4.432, 3.382, 8.286], [3.279, 14.135, 5.806], [3.509, 9.867, 1.845], [10.089, 5.372, 4.874], [1.725, 9.186, 8.926], [12.635, 6.192, 13.429], [10.667, 0.164, 6.263], [9.296, 4.572, 13.227], [4.761, 1.281, 2.467], [11.913, 4.041, 10.91], [9.386, 13.504, 2.689], [8.814, 2.869, 7.475], [12.834, 12.352, 12.54], [7.107, 3.058, 10.707], [11.036, 8.395, 6.915], [1.882, 6.002, 1.161], [12.7, 5.184, 7.792], [13.701, 4.077, 4.656], [6.795, 5.12, 5.677], [13.043, 7.172, 3.902], [7.414, 9.125, 7.584], [6.669, 8.781, 13.1], [13.839, 1.319, 9.832], [9.528, 10.922, 4.947], [1.094, 3.864, 12.111], [5.802, 6.138, 9.336], [8.234, 2.228, 3.866], [0.907, 1.566, 1.787], [8.308, 1.516, 0.048], [2.886, 3.38, 4.704], [10.14, 9.311, 10.391], [3.588, 1.474, 13.478], [1.899, 7.497, 5.508]]}}, "run_times": ["melt and quench on a learned NEP in LAMMPS, and an anneal on PET-MAD-S 1.6, 6 runs (98 to 102 atoms): 690 to 1,155 s each on 4 vCPUs (AMD EPYC).", "r²SCAN+rVV10 relaxation in VASP, 6 runs (98 to 102 atoms): 439 to 1,670 s each on 16 vCPUs (AMD EPYC, Intel Xeon).", "r²SCAN response to a field in VASP, 4 runs (98 to 102 atoms): 1,328 to 3,467 s each on 16 vCPUs (AMD EPYC).", "r²SCAN+rVV10 force constants in VASP, 4 runs (98 to 102 atoms): 417 to 703 s each on 16 vCPUs (AMD EPYC, Intel Xeon).", "r²SCAN+rVV10 elastic constants in VASP, 6 runs (98 to 102 atoms): 652 to 1,310 s each on 16 vCPUs (AMD EPYC, Intel Xeon).", "HSE06 levels in VASP, 4 runs (98 to 102 atoms): 167 to 212 s each on 16 vCPUs (AMD EPYC, Intel Xeon).", "r²SCAN optical spectrum in VASP, 4 runs (98 to 102 atoms): 366 to 846 s each on 16 vCPUs (AMD EPYC, Intel Xeon)."]}